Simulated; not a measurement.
{"material": "amorphous Cu₆₄La₂₃Mg₁₃", "nominal_atomic_percent": {"Cu": 64.0, "La": 23.0, "Mg": 13.0}, "how_its_cells_were_made": "The learned potential PET-MAD-S 1.6 cooled 6 melts of about 100 atoms (starting temperature 1700 to 1900 K) at 19 to 21 K/ps, with its pressure corrected to DFT's, to 45% of their starting temperature, and then to 300 K in a few ps. VASP, in r²SCAN at one k-point, without spin, then relaxed each glass's atoms and volume at 0 K. So fast a quench leaves more disorder than a real glass has, and the composition may really crystallise or unmix.", "cell": "Number 4 of 6. One cell's values scatter about the glass's.", "atoms_in_the_cell": {"Cu": 65, "La": 23, "Mg": 13}, "structure": {"method": "A learned potential's quench, relaxed in r²SCAN by VASP.", "cubic_cell_side_angstrom": 12.35, "positions_angstrom": {"Cu": [[1.91, 4.83, 9.01], [5.97, 10.99, 0.29], [7.97, 0.21, 7.48], [8.93, 10.78, 8.8], [1.58, 1.9, 1.26], [10.8, 10.05, 0.76], [12.22, 3.61, 9.93], [1.08, 10.39, 3.49], [4.43, 4.59, 1.34], [2.31, 11.73, 9.2], [5.52, 10.85, 2.84], [0.19, 8.72, 7.79], [10.28, 8.55, 8.96], [5.08, 7.82, 10.13], [5.69, 1.13, 6.83], [10.25, 6.21, 1.04], [4.87, 0.56, 11.33], [10.56, 0.22, 7.75], [5.89, 3.58, 8.15], [3.41, 1.34, 5.66], [4.39, 6.22, 11.89], [3.56, 7.21, 7.85], [11.83, 9.5, 5.26], [4.64, 6.81, 5.34], [1.76, 0.67, 3.79], [4.51, 9.05, 6.49], [4.79, 8.79, 3.87], [0.17, 6.55, 0.04], [6.53, 8.91, 1.92], [6.41, 1.24, 9.2], [2.62, 9.68, 7.94], [7.91, 8.64, 9.56], [2.42, 6.97, 0.98], [1.0, 6.31, 7.4], [5.15, 4.87, 3.75], [6.72, 5.37, 1.97], [9.38, 9.37, 4.94], [10.58, 10.17, 7.14], [11.55, 1.84, 4.66], [7.33, 0.47, 11.67], [8.42, 8.91, 7.16], [10.05, 12.25, 12.11], [8.76, 4.25, 1.41], [10.52, 4.26, 4.79], [2.78, 8.78, 2.56], [3.9, 11.63, 7.13], [10.8, 10.17, 3.24], [6.34, 4.83, 5.88], [5.63, 2.72, 4.95], [4.25, 5.28, 9.55], [3.05, 10.7, 11.2], [5.05, 0.55, 4.04], [7.93, 4.46, 9.32], [10.18, 4.46, 8.72], [7.74, 4.21, 3.99], [3.84, 2.28, 0.41], [1.44, 2.79, 4.82], [9.26, 2.02, 0.6], [2.17, 0.74, 11.33], [7.41, 1.0, 4.68], [0.66, 5.24, 5.04], [0.46, 1.15, 9.31], [9.49, 5.75, 3.22], [9.18, 6.49, 9.62], [4.78, 6.97, 2.13]], "La": [[6.16, 3.43, 11.19], [7.26, 7.27, 4.36], [8.43, 2.92, 6.6], [2.02, 4.31, 11.88], [6.45, 6.7, 7.97], [5.65, 10.72, 9.44], [6.63, 10.72, 5.64], [11.83, 0.11, 2.15], [11.95, 10.88, 10.09], [10.45, 6.79, 6.37], [12.22, 3.18, 7.17], [0.85, 11.9, 6.46], [7.29, 6.93, 12.01], [2.01, 8.04, 5.41], [3.32, 11.87, 1.46], [12.15, 7.56, 2.81], [8.26, 11.56, 2.12], [2.2, 7.82, 10.26], [12.16, 3.95, 2.41], [6.41, 2.31, 2.0], [3.41, 1.94, 8.87], [9.34, 1.65, 9.89], [3.47, 4.39, 6.39]], "Mg": [[1.11, 9.47, 0.56], [9.38, 2.3, 3.32], [10.17, 4.55, 11.48], [3.4, 2.73, 3.13], [3.42, 10.95, 4.61], [8.49, 10.28, 11.45], [4.38, 8.86, 0.29], [9.86, 12.1, 5.25], [12.02, 1.81, 11.77], [9.13, 8.41, 2.05], [10.58, 8.0, 11.53], [11.85, 6.27, 9.54], [2.71, 5.65, 3.22]]}}, "density": {"method": "The volume that VASP's r²SCAN gave after the learned potential's quench.", "known_error": "Against 31 measured amorphous metals it was 3% high on average, and its root-mean-square error in a change was 9%.", "g_per_cm3": 6.74}, "resistivity": {"method": "Calculated by the Kubo–Greenwood formula, in r²SCAN without spin, by our plane-wave PAW DFT code, at 500 eV on a shifted 3×3×3 mesh. The formula's delta function is broadened to a half-width of 0.1 eV at 1/e of its height. The conductivity is averaged over the axes. The structure is VASP's relaxed one, with no thermal motion, so the temperature enters only by the Fermi function. Spin–orbit coupling, localisation beyond the cell, and a real sample's impurities, voids and surfaces are left out.", "known_error": "It narrowly missed our bar on 93 measured amorphous metals with under 40% of Mn, Fe and Co. It was about 10% low on average, and the root-mean-square error of the logarithm was 26% (32% among films), against 53% for one constant. By a split made afterwards, the 71 that are based on transition metals give 21% against 28%, with 83% of clearly different pairs in the right order, where our bar is 85%. All ten that measure over 300 µΩ cm came out at 0.4 to 0.7 of that. Only one of the 93 held nitrogen, and none was a boride or phosphide of an early transition metal.", "at_300_k_microohm_cm": 127.0, "at_other_broadenings_microohm_cm": {"0.05 eV": 128.0, "0.2 eV": 125.0, "0.4 eV": 132.0}, "notes_on_the_results": {"cautions": ["Among the checked alloys that were calculated at 100 to 200 µΩ cm, one constant did as well as this method (22%), so a small difference from another such alloy may not be real."]}}, "density_of_states": {"method": "Our sums over the same levels, in r²SCAN without spin, by our plane-wave PAW DFT code, each broadened by exp(−x²/s²) with s = 0.15 eV, and counting both spins.", "known_error": "It wasn't checked against measurements. A measured Sommerfeld coefficient is larger than the bare one, by the electrons' coupling to vibrations and spins.", "at_the_fermi_level_per_ev_and_atom": 0.56}, "run_times": ["r²SCAN ground state and Kubo–Greenwood sums in our DFT code (101 atoms): 448 s on 16 vCPUs (AMD EPYC)."]}